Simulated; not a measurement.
{"material": "R-3c Ni₃C(01-12) on Pm-3m LaB₆(111)", "family": "joints between two conductors", "design": {"substrate": "LaB6", "film": "Ni3C", "fit": 1}, "method": "One abrupt interface between two stoichiometric slabs in vacuum, at 0 K, with the film strained to the substrate. Indices are on the axes of each space group's standard setting. Each crystal was relaxed beforehand in r²SCAN+rVV10 in VASP. The learned potential PET-MAD ranked its faces and endings, and with D3 chose the arrangement, and but for magnetic metals and some other magnets set the film's thinning and inner displacements and each slab's far face, which DFT holds as they are. r²SCAN+rVV10 in our DFT code (PAW, 480 eV, dipole correction) relaxed up to 6 Å on each side of the interface, and the same atoms of each slab alone, for up to three pairs of endings. The values are those of the pair with the highest work of separation less the cost of its two cuts, which is the potential's less what the bare slabs gain in DFT.", "check_against_measurements": {"summary": "The works were compared with published values for 30 pairs. The 6 pairs of solid elements, whose values rest on estimated surface energies, were 0.27 J/m² off (root mean square), but the 24 of a metal on a carbide, nitride or boride, mostly measured as liquid drops and then raised by 28% (the median by which the solid metals' calculated surface energies exceed their liquids' measured surface tensions), were 1.3 J/m² too high on average, and their differences hardly beat predicting none (1.15 against 1.26 J/m²). The work functions of 41 faces, nearly all of elements, were 0.31 eV off, and 0.11 eV too low on average. Works between other compounds, and the distance, are unchecked. About a fifth of the library was added after this comparison: most of its magnets, ordered alloys and semimetals, every crystal of over 24 atoms, and those with Pr, Nd or a noble gas.", "properties": {"work of separation": {"bar": "missed, with an error in a change of 1.18 J/m², against a bar of 0.45 and 1.44 for predicting no change", "least_change_taken_as_resolved": "1.45 J/m²"}, "contact potential": {"bar": "missed, with an error in a change of 0.41 eV, against a bar of 0.30 and 0.82 for predicting no change", "least_change_taken_as_resolved": "0.45 eV"}}}, "warnings": ["Nothing tests how far the two crystals would react in time, or whether this interface could be grown. Other faces, endings or oxygen contents can give very different values."], "substrate": {"formula": "LaB6", "space_group": "Pm-3m", "lattice_lengths_A": [4.148, 4.148, 4.148], "face": "(111)", "cells_in_the_ending": 1, "outer_planes_before_relaxing": "B₃, La at 0.5 Å, B₃ at 1.0 Å, B₃ at 2.4 Å", "on_the_relaxed_bare_face": "each element's outermost atom lies at a depth of 0.0 Å for B and 0.4 Å for La", "bare_work_function_eV": 3.89}, "film": {"formula": "Ni3C", "space_group": "R-3c", "lattice_lengths_A": [4.548, 4.548, 12.779], "face": "(01-12)", "cells_in_the_ending": 1, "outer_planes_before_relaxing": "Ni₂, Ni₂ at 1.1 Å, C₂ at 1.7 Å, Ni₂ at 2.3 Å", "on_the_relaxed_bare_face": "each element's outermost atom lies at a depth of 0.0 Å for Ni and 1.5 Å for C", "note": "The lattice lengths are the unstrained crystal's, and the bare levels the strained film's.", "bare_work_function_eV": 4.62}, "fit": "4 cells of Ni₃C(01-12) on 3 of LaB₆(111), with [01-1-1] along [1-21], in 89.4 Å² and 233 atoms; the film is strained by +1.5% and −3.3% in the plane and +1.2% along its normal", "values": {"work_of_separation_J_per_m2": 3.08, "shortest_distance_across_A": 1.9, "contact_potential_eV": 0.73}, "standard_errors": {}, "definitions": {"work_of_separation_J_per_m2": "The energy to part the interface into two relaxed slabs, with the film still strained.", "shortest_distance_across_A": "The shortest distance between an atom of the substrate and one of the film.", "contact_potential_eV": "The film's work function less the substrate's, on the bare faces that join."}, "search": ["the learned potential PET-MAD, with D3's dispersion, relaxed 32 placings of 2 pairs of endings, and has a work of separation of 3.12 J/m² for this one", "LaB₆ ends, before relaxing and in one cell of its face, in B₃, La at 0.5 Å, B₃ at 1.0 Å, B₃ at 2.4 Å", "Ni₃C ends, before relaxing and in one cell of its face, in Ni₂, Ni₂ at 1.1 Å, C₂ at 1.7 Å, Ni₂ at 2.3 Å"], "other_endings": ["in the same DFT with Ni₃C ending in Ni₂, C₂ at 0.6 Å, Ni₂ at 1.2 Å, Ni₂ at 2.3 Å, which ranks 0.97 J/m² behind: contact potential +0.97 eV and work of separation 2.10 J/m², with a bare work function of 4.86 eV for Ni₃C and C–B nearest across (its joined cell's furthest atom, of C, moved 0.72 Å)"], "bonding": "shortest distance across 1.90 Å (Ni–B, the film's atom first); contacts within 1.17 times their covalent radii and 0.7 Å of both atoms' shortest: Ni–B 29.1 per nm² at 1.90–2.42 Å, Ni–La 3.4 per nm² at 2.59–3.23 Å", "structure": {"cell_A": [[0.0, 10.16, 0.0], [-8.799, -5.08, 0.0], [0.0, 0.0, 38.4]], "symbols": "B B B La B B B B B B La B B B B B B La B B B B B B La B B B B B B La B B B B B B La B B B B B B La B B B B B B La B B B B B B La B B B B B B La B B B B B B La B B B B B B La B B B B B B La B B B B B B La B B B B B B La B B B Ni Ni C C Ni Ni Ni Ni Ni Ni C C Ni Ni Ni Ni Ni Ni C C Ni Ni Ni Ni Ni Ni C C Ni Ni Ni Ni Ni Ni C C Ni Ni Ni Ni Ni Ni C C Ni Ni Ni Ni Ni Ni C C Ni Ni Ni Ni Ni Ni C C Ni Ni Ni Ni Ni Ni C C Ni Ni Ni Ni Ni Ni C C Ni Ni Ni Ni Ni Ni C C Ni Ni Ni Ni Ni Ni C C Ni Ni Ni Ni Ni Ni C C Ni Ni Ni Ni Ni Ni C C Ni Ni Ni Ni Ni Ni C C Ni Ni Ni Ni Ni Ni C C Ni Ni Ni Ni", "substrate_atoms": 105, "positions_from_the_learned_potential_A": [[-0.81, 0.46, 7.26], [-2.93, 4.15, 7.25], [-5.06, 0.46, 7.25], [-5.87, 3.38, 7.66], [-2.07, 1.2, 7.99], [-2.93, 2.69, 7.98], [-3.79, 1.2, 7.98], [-3.8, 2.2, 9.46], [-2.93, 0.69, 9.47], [-2.07, 2.2, 9.47], [-5.86, -0.01, 10.02], [-4.99, 2.88, 10.44], [-5.87, 4.4, 10.44], [-6.75, 2.88, 10.44], [-6.75, 3.9, 11.89], [-5.87, 2.37, 11.89], [-4.99, 3.9, 11.89], [-2.93, 1.69, 12.36], [-7.92, 4.57, 12.86], [-5.87, 1.02, 12.86], [-3.81, 4.57, 12.86], [-0.88, 0.51, 14.29], [-2.95, 4.07, 14.3], [-4.98, 0.54, 14.29], [-5.89, 3.36, 14.84], [-2.05, 1.19, 15.27], [-2.94, 2.73, 15.32], [-3.81, 1.23, 15.29], [-3.79, 2.21, 16.8], [-2.93, 0.66, 16.7], [-1.99, 2.21, 16.71], [-5.75, 0.02, 17.0], [-5.07, 2.83, 17.76], [-5.89, 4.33, 17.37], [-6.77, 2.94, 17.53], [-3.74, 5.54, 7.26], [-5.86, -0.93, 7.25], [-7.99, 5.54, 7.25], [-0.01, 3.38, 7.66], [-5.0, 6.28, 7.99], [-5.86, -2.39, 7.98], [-6.73, -3.88, 7.98], [-6.73, -2.88, 9.46], [-5.87, 5.77, 9.47], [-5.0, -2.88, 9.47], [-8.8, 5.07, 10.02], [-7.92, -2.2, 10.44], [-0.0, 4.4, 10.44], [-0.88, 2.88, 10.44], [-0.88, 3.9, 11.89], [-0.0, 2.37, 11.89], [-7.92, -1.18, 11.89], [-5.87, 6.77, 12.36], [-2.06, 4.57, 12.87], [-0.01, 1.01, 12.86], [-6.74, -0.5, 12.87], [-3.82, 5.61, 14.27], [-5.86, -0.98, 14.3], [-7.92, -4.56, 14.28], [-8.78, -1.71, 15.01], [-4.98, 6.34, 15.23], [-5.85, -2.33, 15.3], [-6.74, -3.84, 15.23], [-6.75, -2.88, 16.73], [-5.86, 5.77, 16.63], [-4.97, 7.29, 16.76], [-8.74, 5.03, 17.14], [-7.89, -2.25, 17.82], [-8.73, -0.67, 17.89], [-0.83, 2.81, 17.8], [-6.67, 0.46, 7.26], [-8.8, 4.15, 7.25], [-2.12, 5.54, 7.25], [-2.94, -1.7, 7.66], [-7.94, 1.2, 7.99], [-8.8, 2.69, 7.98], [-0.86, 6.28, 7.98], [-0.87, 7.28, 9.46], [-8.8, 0.69, 9.47], [-7.93, 2.2, 9.47], [-2.93, 5.07, 10.02], [-2.05, 7.96, 10.44], [-2.93, -0.68, 10.44], [-3.81, -2.2, 10.44], [-3.81, -1.18, 11.89], [-2.93, 7.45, 11.89], [-2.05, -1.18, 11.89], [-8.8, 1.69, 12.36], [-4.98, -0.5, 12.87], [-2.93, 6.09, 12.86], [-0.88, -0.5, 12.86], [-6.75, 0.51, 14.28], [-0.01, 9.14, 14.29], [-2.07, 5.57, 14.29], [-2.92, 8.47, 14.95], [-7.94, 1.16, 15.28], [-0.03, 7.74, 15.24], [-0.9, 6.22, 15.29], [-0.91, 7.24, 16.72], [-0.0, 5.71, 16.75], [-7.98, 2.17, 16.71], [-3.12, 5.07, 17.01], [-2.05, 8.05, 17.64], [-2.99, -0.67, 17.73], [-3.79, 7.92, 17.85], [-3.75, 1.66, 31.15], [-4.6, -0.89, 31.15], [-5.32, -2.55, 30.83], [-7.43, -0.01, 30.83], [-6.77, -1.62, 30.23], [-5.98, 0.92, 30.23], [-3.82, 0.22, 29.08], [-4.54, -2.32, 29.08], [-5.98, -0.47, 28.0], [-6.78, -3.01, 28.0], [-7.47, 0.45, 27.4], [-5.28, -2.09, 27.4], [-4.57, 1.37, 26.8], [-3.79, -1.17, 26.8], [-6.04, -1.86, 25.72], [-6.71, 0.67, 25.72], [-3.79, 7.6, 24.62], [-4.56, -0.02, 24.62], [-5.26, -1.64, 24.01], [-7.47, 0.9, 24.03], [-6.76, -0.72, 23.44], [-5.98, -3.26, 23.46], [-3.83, 1.08, 22.23], [-4.55, -1.39, 22.27], [-6.01, 0.39, 21.2], [-6.74, -2.19, 21.34], [-7.48, 1.38, 20.66], [-5.36, -1.22, 20.54], [-4.54, 7.44, 19.82], [-3.95, -0.28, 19.7], [-6.62, -1.17, 19.11], [-6.64, 1.6, 19.03], [-8.15, -3.42, 31.15], [-0.2, 9.27, 31.15], [-0.92, 7.61, 30.83], [-3.03, -0.01, 30.83], [-2.37, 8.54, 30.23], [-1.58, 0.92, 30.23], [-8.22, 5.3, 29.08], [-0.14, 7.84, 29.08], [-1.58, -0.47, 28.0], [-2.38, 7.15, 28.0], [-3.08, 0.45, 27.4], [-0.88, 8.07, 27.4], [-0.17, 1.37, 26.8], [-8.19, 3.91, 26.8], [-1.64, 8.3, 25.72], [-2.31, 0.67, 25.72], [-8.18, 2.52, 24.62], [-0.17, -0.02, 24.62], [-0.89, 8.52, 24.05], [-3.1, 0.91, 23.98], [-2.39, -0.72, 23.45], [-1.58, 6.89, 23.46], [-8.23, -3.93, 22.32], [-0.07, 8.76, 22.43], [-1.62, 0.48, 21.26], [-2.4, 8.06, 21.35], [-3.08, 1.26, 20.44], [-0.88, 9.0, 20.82], [-0.16, 7.43, 20.17], [-8.2, 4.83, 20.19], [-1.6, -0.91, 19.16], [-2.41, 1.47, 18.67], [-8.15, 1.66, 31.15], [-0.2, 4.19, 31.15], [-0.92, 2.53, 30.83], [-3.03, 5.07, 30.83], [-2.37, 3.46, 30.23], [-1.58, 6.0, 30.23], [-8.22, 0.22, 29.08], [-0.14, 2.76, 29.08], [-1.58, 4.61, 28.0], [-2.38, 2.07, 28.0], [-3.08, 5.53, 27.4], [-0.88, 2.99, 27.4], [-0.17, 6.45, 26.8], [-8.19, -1.17, 26.8], [-1.64, 3.22, 25.72], [-2.31, 5.75, 25.72], [-8.18, -2.56, 24.62], [-0.17, 5.06, 24.62], [-0.88, 3.43, 24.03], [-3.08, 5.97, 24.03], [-2.35, 4.36, 23.44], [-1.6, 1.82, 23.43], [-8.25, 1.1, 22.35], [-0.1, 3.64, 22.34], [-1.66, 5.51, 21.29], [-2.37, 2.87, 21.19], [-3.15, 6.49, 20.67], [-0.9, 3.88, 20.73], [-0.07, 2.35, 19.84], [-8.43, -0.07, 19.97], [-1.67, 4.09, 19.07], [-2.25, 6.68, 19.07], [-3.75, 6.74, 31.15], [-4.6, 4.19, 31.15], [-5.32, 2.53, 30.83], [-7.43, 5.07, 30.83], [-6.77, 3.46, 30.23], [-5.98, 6.0, 30.23], [-3.82, 5.3, 29.08], [-4.54, 2.76, 29.08], [-5.98, 4.61, 28.0], [-6.78, 2.07, 28.0], [-7.47, 5.53, 27.4], [-5.28, 2.99, 27.4], [-4.57, 6.45, 26.8], [-3.79, 3.91, 26.8], [-6.04, 3.22, 25.72], [-6.71, 5.75, 25.72], [-3.79, 2.52, 24.62], [-4.56, 5.06, 24.62], [-5.27, 3.43, 24.04], [-7.49, -4.18, 24.02], [-6.74, 4.37, 23.45], [-5.96, 1.79, 23.45], [-3.88, 6.23, 22.36], [-4.44, 3.63, 22.39], [-5.97, 5.51, 21.26], [-6.71, 2.92, 21.37], [-7.42, -3.71, 20.56], [-5.21, 3.86, 20.76], [-4.5, 2.34, 19.89], [-3.81, 4.86, 20.09], [-6.2, 4.02, 19.22], [-6.7, -3.7, 18.83]], "relaxed_positions_A": [[-0.81, 0.46, 7.26], [-2.93, 4.15, 7.25], [-5.06, 0.46, 7.25], [-5.87, 3.38, 7.66], [-2.07, 1.2, 7.99], [-2.93, 2.69, 7.98], [-3.79, 1.2, 7.98], [-3.8, 2.2, 9.46], [-2.93, 0.69, 9.47], [-2.07, 2.2, 9.47], [-5.86, -0.01, 10.02], [-4.99, 2.88, 10.44], [-5.87, 4.4, 10.44], [-6.75, 2.88, 10.44], [-6.75, 3.9, 11.89], [-5.87, 2.37, 11.89], [-4.99, 3.9, 11.89], [-2.93, 1.69, 12.36], [-7.92, 4.57, 12.85], [-5.87, 1.02, 12.85], [-3.82, 4.57, 12.85], [-0.88, 0.51, 14.28], [-2.94, 4.06, 14.29], [-4.98, 0.53, 14.29], [-5.89, 3.38, 14.77], [-2.05, 1.19, 15.25], [-2.92, 2.72, 15.3], [-3.8, 1.21, 15.27], [-3.79, 2.19, 16.78], [-2.92, 0.62, 16.68], [-1.97, 2.2, 16.71], [-5.77, 0.03, 17.02], [-5.07, 2.81, 17.71], [-5.87, 4.3, 17.36], [-6.76, 2.89, 17.54], [-3.74, 5.54, 7.26], [-5.86, -0.93, 7.25], [-7.99, 5.54, 7.25], [-0.01, 3.38, 7.66], [-5.0, 6.28, 7.99], [-5.86, -2.39, 7.98], [-6.73, -3.88, 7.98], [-6.73, -2.88, 9.46], [-5.87, 5.77, 9.47], [-5.0, -2.88, 9.47], [-8.8, 5.07, 10.02], [-7.92, -2.2, 10.44], [-0.0, 4.4, 10.44], [-0.88, 2.88, 10.44], [-0.88, 3.9, 11.89], [0.0, 2.37, 11.89], [-7.92, -1.18, 11.89], [-5.87, 6.77, 12.36], [-2.06, 4.57, 12.86], [-0.0, 1.01, 12.85], [-6.74, -0.51, 12.86], [-3.82, 5.6, 14.28], [-5.86, -1.0, 14.3], [-7.91, -4.56, 14.28], [-8.8, -1.72, 14.92], [-4.99, 6.32, 15.24], [-5.85, -2.33, 15.31], [-6.74, -3.85, 15.23], [-6.77, -2.88, 16.72], [-5.89, 5.74, 16.63], [-4.97, 7.27, 16.76], [-8.75, 5.03, 17.13], [-7.9, -2.22, 17.79], [-8.74, -0.67, 17.86], [-0.82, 2.83, 17.77], [-6.67, 0.46, 7.26], [-8.8, 4.15, 7.25], [-2.12, 5.54, 7.25], [-2.94, -1.7, 7.66], [-7.94, 1.2, 7.99], [-8.8, 2.69, 7.98], [-0.86, 6.28, 7.98], [-0.87, 7.28, 9.46], [-8.8, 0.69, 9.47], [-7.93, 2.2, 9.47], [-2.93, 5.07, 10.02], [-2.05, 7.96, 10.44], [-2.93, -0.68, 10.44], [-3.81, -2.2, 10.44], [-3.81, -1.18, 11.89], [-2.93, 7.45, 11.89], [-2.05, -1.18, 11.89], [-8.8, 1.69, 12.36], [-4.98, -0.5, 12.86], [-2.93, 6.09, 12.85], [-0.88, -0.51, 12.85], [-6.76, 0.51, 14.28], [-0.0, 9.13, 14.28], [-2.06, 5.58, 14.28], [-2.92, 8.49, 14.86], [-7.94, 1.17, 15.26], [-0.02, 7.75, 15.23], [-0.9, 6.23, 15.28], [-0.91, 7.27, 16.7], [-0.01, 5.73, 16.75], [-7.98, 2.18, 16.71], [-3.11, 5.05, 17.04], [-2.03, 8.03, 17.69], [-2.98, -0.69, 17.71], [-3.79, 7.91, 17.85], [-3.73, 1.68, 31.19], [-4.58, -0.86, 31.19], [-5.3, -2.52, 30.88], [-7.41, 0.02, 30.87], [-6.75, -1.59, 30.27], [-5.95, 0.95, 30.27], [-3.79, 0.25, 29.12], [-4.51, -2.29, 29.12], [-5.95, -0.45, 28.04], [-6.75, -2.99, 28.04], [-7.45, 0.47, 27.44], [-5.26, -2.07, 27.44], [-4.54, 1.4, 26.84], [-3.76, -1.14, 26.84], [-6.01, -1.83, 25.76], [-6.69, 0.7, 25.76], [-3.76, 7.62, 24.67], [-4.54, 0.0, 24.66], [-5.23, -1.61, 24.05], [-7.45, 0.92, 24.06], [-6.74, -0.7, 23.49], [-5.96, -3.24, 23.5], [-3.82, 1.08, 22.27], [-4.52, -1.4, 22.3], [-6.01, 0.38, 21.25], [-6.71, -2.21, 21.39], [-7.47, 1.38, 20.69], [-5.35, -1.22, 20.59], [-4.51, 7.45, 19.88], [-3.97, -0.27, 19.74], [-6.59, -1.18, 19.16], [-6.61, 1.63, 19.1], [-8.13, -3.4, 31.19], [-0.18, 9.3, 31.19], [-0.9, 7.64, 30.88], [-3.01, 0.02, 30.87], [-2.35, 8.57, 30.27], [-1.56, 0.95, 30.27], [-8.19, 5.33, 29.12], [-0.11, 7.87, 29.12], [-1.55, -0.45, 28.04], [-2.35, 7.17, 28.04], [-3.05, 0.47, 27.44], [-0.86, 8.09, 27.44], [-0.14, 1.4, 26.84], [-8.16, 3.94, 26.84], [-1.61, 8.33, 25.76], [-2.29, 0.7, 25.76], [-8.16, 2.54, 24.67], [-0.14, 0.0, 24.66], [-0.86, 8.54, 24.09], [-3.08, 0.93, 24.02], [-2.36, -0.7, 23.5], [-1.55, 6.91, 23.51], [-8.19, -3.94, 22.34], [-0.05, 8.76, 22.46], [-1.61, 0.47, 21.34], [-2.34, 8.04, 21.42], [-3.04, 1.25, 20.46], [-0.86, 9.02, 20.83], [-0.14, 7.45, 20.19], [-8.16, 4.83, 20.19], [-1.62, -0.86, 19.22], [-2.56, 1.51, 18.62], [-8.13, 1.68, 31.19], [-0.18, 4.22, 31.19], [-0.9, 2.56, 30.88], [-3.01, 5.1, 30.87], [-2.35, 3.49, 30.27], [-1.56, 6.03, 30.27], [-8.19, 0.25, 29.12], [-0.11, 2.79, 29.12], [-1.55, 4.63, 28.04], [-2.35, 2.09, 28.04], [-3.05, 5.55, 27.44], [-0.86, 3.01, 27.44], [-0.14, 6.48, 26.84], [-8.16, -1.14, 26.84], [-1.61, 3.25, 25.76], [-2.29, 5.78, 25.76], [-8.16, -2.54, 24.67], [-0.14, 5.08, 24.66], [-0.84, 3.46, 24.07], [-3.05, 5.99, 24.08], [-2.33, 4.38, 23.48], [-1.57, 1.84, 23.47], [-8.23, 1.1, 22.38], [-0.07, 3.63, 22.37], [-1.63, 5.49, 21.33], [-2.33, 2.86, 21.23], [-3.13, 6.49, 20.74], [-0.87, 3.86, 20.75], [-0.05, 2.33, 19.87], [-8.41, -0.07, 19.99], [-1.65, 4.06, 19.11], [-2.27, 6.67, 19.13], [-3.73, 6.76, 31.19], [-4.58, 4.22, 31.19], [-5.3, 2.56, 30.88], [-7.41, 5.1, 30.87], [-6.75, 3.49, 30.27], [-5.95, 6.03, 30.27], [-3.79, 5.33, 29.12], [-4.51, 2.79, 29.12], [-5.95, 4.63, 28.04], [-6.75, 2.09, 28.04], [-7.45, 5.55, 27.44], [-5.26, 3.01, 27.44], [-4.54, 6.48, 26.84], [-3.76, 3.94, 26.84], [-6.01, 3.25, 25.76], [-6.69, 5.78, 25.76], [-3.76, 2.54, 24.67], [-4.54, 5.08, 24.66], [-5.25, 3.45, 24.08], [-7.47, -4.15, 24.05], [-6.72, 4.4, 23.49], [-5.93, 1.81, 23.5], [-3.85, 6.24, 22.42], [-4.42, 3.62, 22.42], [-5.96, 5.51, 21.3], [-6.7, 2.93, 21.42], [-7.37, -3.71, 20.53], [-5.21, 3.87, 20.8], [-4.49, 2.32, 20.0], [-3.76, 4.84, 20.19], [-6.13, 4.04, 19.23], [-6.62, -3.67, 18.79]], "largest_force_eV_per_A": 0.04}, "run_times": ["structure search with the learned potential PET-MAD and D3 (233 atoms): 719 s on 16 vCPUs (AMD EPYC).", "r²SCAN+rVV10 relaxation of a slab in our DFT code, 5 runs (105 to 233 atoms): 45 to 1,115 s each on 16 vCPUs (AMD EPYC, Intel Xeon).", "r²SCAN+rVV10 single point of a slab in our DFT code, 5 runs (105 to 233 atoms): 26 to 1,090 s each on 16 vCPUs (AMD EPYC, Intel Xeon)."]}